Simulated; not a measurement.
{"title": "SnCl₃* + H* → SnCl₂* + HCl(g), at neighbouring atoms of two dimers in one row (Ge–SnCl₃ and Ge–H) on otherwise H-covered Ge(001)-2×1", "sort": "elimination from an adsorbed fragment", "process": "epitaxy on Ge from the vapour, or its doping, pretreatment or contamination", "equation": "SnCl₃* + H* → SnCl₂* + HCl(g)", "surface": "H-covered Ge(001)-2×1: rows of dimers, eight to a cell. Each dangling bond bears H, except at the reacting site. The site is neighbouring atoms of two dimers in one row (Ge and Ge), of which the first bears SnCl₃ and the second H. In the equation, * marks a group on the surface.", "series": [{"series": "elimination from an adsorbed fragment, as the reaction changes (crystal: Ge; face: (001)-2×1; cover of the other sites: H; site: neighbouring atoms of two dimers in one row)", "what_changes": "the reaction", "here": "SnCl₃* + H* → SnCl₂* + HCl(g), at neighbouring atoms of two dimers in one row (Ge–SnCl₃ and Ge–H)"}, {"series": "elimination from an adsorbed fragment, as the crystal changes (reaction: SnCl₃* + H* → SnCl₂* + HCl(g); face: (001)-2×1; cover of the other sites: H; site: neighbouring atoms of two dimers in one row)", "what_changes": "the crystal", "here": "Ge, at neighbouring atoms of two dimers in one row (Ge–SnCl₃ and Ge–H)"}, {"series": "elimination from an adsorbed fragment, as the site changes (reaction: SnCl₃* + H* → SnCl₂* + HCl(g); crystal: Ge; face: (001)-2×1; cover of the other sites: H)", "what_changes": "the site", "here": "at neighbouring atoms of two dimers in one row (Ge–SnCl₃ and Ge–H)"}], "method": {"slab": "The slab has 7 atomic layers, and was built at the bulk's r²SCAN+rVV10 lattice constants. Its lowest two layers are held, as is the underside's ending of H. The top's reconstruction and cover were chosen, and weren't tested against others. For this record DFT relaxed all but the 64 held atoms of the slab's 163 (SnGe₁₁₂H₄₇Cl₃), in a periodic cell of 16.00 by 16.00 Å at 90° (2.56 nm²) that is 27.5 Å high.", "dft": "Plane-wave PAW DFT in our DFT code, with a cutoff of 510 eV (around which the plane waves fade out), the single k-point (0.25, 0.25), Gaussian smearing of 0.02 eV and a dipole correction. Each gas is one molecule in a box, at the same cutoff. Structures were converged on r²SCAN+rVV10's own forces, to 0.03 eV/Å unless a doubt says otherwise, by our optimiser, in which a learned potential only chooses the next point. Each energy is then a single point with a search for lower electronic states, magnetic ones included. The values in HSE06-D3(BJ), rev-vdW-DF2 and RPBE are such single points on r²SCAN+rVV10's structures, and not those methods' own minima or saddles. RPBE has no dispersion term, so can put a state that dispersion binds, as it does a large adsorbed molecule, far too high.", "search": "Paths were searched with the potential PET-MAD (PET-MAD-S 1.6, learned from r²SCAN without spin), with D3(BJ) added. From 6 choices of reacting atoms it relaxed 284 poses with the bonds half made, tried to climb from 11 of them to saddles, and drove the bonds from 30 other starts, and found 39 paths, repeats included. The choices were of these sorts: the group's Cl leaves with the other site's H; the group's Cl leaves with the other site's H, and its Sn atom bonds to that site. 7 of the lowest paths were then tried in DFT. A path, or another reaction altogether, may exist.", "zero_point_terms": "They are harmonic, from the vibrations of 11 atoms at and around the reacting bonds, with all the others held. Each is for r²SCAN+rVV10's own states, and needn't suit a method whose value is between others."}, "known_errors": ["This sort of step hasn't been checked against measurements. Where 17 of our saddles' energies from the gas were set against experiments, mostly for small molecules on silicon and metals, r²SCAN+rVV10 was off by 0.38 eV on average (70% of their mean size), and too low in 16. On the same structures the error was 0.30 eV (55%) in rev-vdW-DF2, 0.28 eV (51%) in RPBE.", "In 94 random steps of this kind, a second search with two to four times the tries found a path more than 0.1 eV lower, or one with no barrier, in 6, where barriers averaged 1.0 eV. Six slower ones hadn't ended, and neither search can find a mechanism that wasn't among its routes.", "On our structures, mostly of non-metals, VASP's single points repeated 133 of r²SCAN+rVV10's barriers to 0.008 eV on average (1% of their mean size), and 159 reaction energies to 0.012 eV (1%). A finer k-mesh moved such values by under 0.01 eV on average (under 1%), and by 0.17 eV at most.", "Energies are electronic ones, extrapolated to no smearing, with no zero-point, thermal or entropy terms and no spin–orbit coupling. They hold for this slab and coverage, and the slab's size wasn't varied for this case."], "reacting_bonds": {"where_the_product's_search_began": "the group's Cl leaves with the other site's H", "bonds_to_form": ["Cl162–H159"], "bonds_to_break": ["Sn160–Cl162", "Ge15–H159"]}, "outcome": "No path for this step was found, so the barrier is unknown. One search ended thus: “The search hadn't ended after 442 DFT calculations.” The surface after the step is the product that the potential put first, relaxed by DFT. The lowest product found is another.", "values": [{"quantity": "barrier", "definition": "No path was found.", "eV": null}, {"quantity": "reaction energy", "definition": "The energy of the products apart less that of the surface before the step. It's negative where the step releases energy.", "eV": {"r²SCAN+rVV10": 1.82, "HSE06-D3(BJ)": 1.78, "rev-vdW-DF2": 1.35, "RPBE": 1.29}, "agreement": "The slab's 3 methods with dispersion agree on the sign, and span 0.47 eV, or 26% of r²SCAN+rVV10's value. RPBE, without dispersion, has the same sign as r²SCAN+rVV10.", "zero_point_term_to_add_eV": {"r²SCAN+rVV10": -0.07}}, {"quantity": "reaction energy to the lowest product found", "definition": "The same equation's energy, to the lowest product of a separate search over sites and conformers, which a learned potential proposed and DFT relaxed. No path to that product was calculated. This case's series take this value. Its route or site, before it relaxed: the group's Cl leaves with the other site's H, and its Sn atom bonds to that site. In it Ge15 is bonded to Ge27, Ge31, Ge16 and Sn160; Sn160 is bonded to Cl162, Cl161, Ge15 and Ge11.", "eV": {"r²SCAN+rVV10": 1.34, "HSE06-D3(BJ)": 1.35, "rev-vdW-DF2": 1.07, "RPBE": 0.7}, "agreement": "The slab's 3 methods with dispersion agree on the sign, and span 0.28 eV, or 21% of r²SCAN+rVV10's value. RPBE, without dispersion, has the same sign as r²SCAN+rVV10."}], "states": {"about": "All of these are r²SCAN+rVV10's, unless a key names another method. An atom's number is its place in the cell, and a bonded neighbour is any atom within about 1.3 times the sum of the covalent radii, which at a saddle can be a mere contact. Energies count from the surface before the step, with any arriving gas far away. Stiff vibrations are the harmonic ones above 1300 cm⁻¹, of the atoms around the reacting bonds alone. Bader's charges are left out where their basins were doubtful, and on a slab with covalent bonds between like atoms, where their signs can mislead. Löwdin's are on another scale, and are too positive by the electrons that their orbitals miss, as their mean shows. A slab's gap and edges are those of the whole thin slab at its k-points, surface states and underside included, so they aren't the material's own. Those points omit Γ, so they can overstate even the slab's gap, and serve only to compare states. Where a molecule has no bound empty level, its LUMO is a state of its box. The dipole is the whole cell's, and is positive where its positive end is on top.", "in_order": [{"state": "the surface before the step", "is": "a minimum", "energy_eV": 0.0, "lengths_Å": {"Cl162–H159": 4.86, "Sn160–Cl162": 2.34, "Ge15–H159": 1.53}, "stiff_vibrations_per_cm": [2057, 2078], "bonded_neighbours_Å": {"Ge15": "H159 1.53, Ge27 2.45, Ge31 2.45, Ge16 2.49", "H159": "Ge15 1.53", "Sn160": "Cl162 2.34, Cl161 2.36, Cl163 2.36, Ge11 2.62", "Cl162": "Sn160 2.34"}, "loewdin_charges_e": {"Ge15": 0.1, "H159": 0.0, "Sn160": 1.02, "Cl162": -0.31, "mean of all atoms": 0.03}, "gap_eV": {"r²SCAN+rVV10": 1.77, "HSE06-D3(BJ)": 2.16}, "band_edges_from_the_vacuum_eV": {"r²SCAN+rVV10": {"highest_filled": -5.53, "lowest_empty": -3.76}, "HSE06-D3(BJ)": {"highest_filled": -5.71, "lowest_empty": -3.55}}, "dipole_e_Å": -0.39}, {"state": "the surface after the step", "is": "a minimum", "stiff_vibrations_per_cm": [2058], "bonded_neighbours_Å": {"Ge15": "Ge27 2.40, Ge31 2.43, Ge16 2.52", "Sn160": "Cl161 2.47, Cl163 2.50, Ge11 2.75"}, "loewdin_charges_e": {"Ge15": 0.22, "Sn160": 0.53, "mean of all atoms": 0.03}, "gap_eV": {"r²SCAN+rVV10": 0.9, "HSE06-D3(BJ)": 1.25}, "band_edges_from_the_vacuum_eV": {"r²SCAN+rVV10": {"highest_filled": -5.31, "lowest_empty": -4.41}, "HSE06-D3(BJ)": {"highest_filled": -5.48, "lowest_empty": -4.23}}, "dipole_e_Å": -0.11}, {"state": "the leaving gas", "is": "a molecule of HCl", "lengths_Å": {"Cl162–H159": 1.28}, "stiff_vibrations_per_cm": [2971], "bonded_neighbours_Å": {"H159": "Cl162 1.28", "Cl162": "H159 1.28"}, "loewdin_charges_e": {"H159": 0.28, "Cl162": -0.19, "mean of all atoms": 0.05}, "homo_lumo_gap_eV": {"r²SCAN+rVV10": 7.77, "HSE06-D3(BJ)": 8.29}}]}, "structures": {"about": "Positions in Å of the reacting groups and the atoms that hold them, with the vacuum along +z. The slab is periodic in its plane, so two bonded atoms may be printed a cell apart. The minima and saddles are r²SCAN+rVV10's.", "the surface before the step": "Ge11 8.79 8.00 15.21; Ge15 8.76 12.01 15.34; Ge16 11.25 12.01 15.34; Ge27 8.11 10.04 14.04; Ge31 8.12 14.00 14.07; H159 8.22 11.99 16.78; Sn160 7.52 8.00 17.49; Cl161 6.06 6.16 17.63; Cl162 8.67 8.01 19.53; Cl163 6.05 9.84 17.62", "the surface after the step": "Ge11 8.78 7.98 15.49; Ge15 8.81 11.93 14.99; Ge16 11.31 11.98 15.30; Ge27 8.09 9.84 14.03; Ge31 8.06 14.05 14.06; Sn160 7.53 8.23 17.93; Cl161 6.01 6.48 17.08; Cl163 6.41 10.28 17.04"}, "run_times": ["relaxations with the learned potential PET-MAD and D3(BJ) (163 atoms): 54 s on 8 vCPUs (AMD EPYC).", "search for the step's paths with the learned potential PET-MAD and D3(BJ), 2 runs (163 atoms): 2,626 to 6,751 s each on 16 vCPUs (AMD EPYC).", "r²SCAN+rVV10 relaxation in our DFT code, with the learned potential PET-MAD choosing the steps, 4 runs (161 to 163 atoms): 239 to 1,483 s each on 16 vCPUs (Intel Xeon).", "r²SCAN+rVV10 single point in our DFT code, with a search for lower electronic states, 6 runs (161 to 163 atoms): 278 to 1,549 s each on 16 vCPUs (AMD EPYC, AMD EPYC 9755, Intel Xeon).", "r²SCAN+rVV10 search for saddles and their ends in our DFT code, with the learned potential PET-MAD choosing the steps, 2 runs (163 atoms): 54,084 to 54,373 s each on 16 vCPUs (AMD EPYC, Intel Xeon).", "search for the lowest product with the learned potential PET-MAD and D3(BJ) (163 atoms): 472 s on 16 vCPUs (AMD EPYC).", "r²SCAN+rVV10 relaxation of a molecule in our DFT code, with the learned potential PET-MAD choosing the steps (2 atoms): 31 s on 8 vCPUs (Intel Xeon).", "r²SCAN+rVV10 single point of a molecule in our DFT code, with a search for lower electronic states (2 atoms): 24 s on 8 vCPUs (Intel Xeon).", "rev-vdW-DF2 single point of a molecule in our DFT code, with a search for lower electronic states (2 atoms): 19 s on 8 vCPUs (Intel Xeon).", "RPBE single point of a molecule in our DFT code, with a search for lower electronic states (2 atoms): 10 s on 8 vCPUs (Intel Xeon).", "HSE06-D3(BJ) single point of a molecule in our DFT code, with a search for lower electronic states (2 atoms): 18 s on 8 vCPUs (Intel Xeon).", "rev-vdW-DF2 single point in our DFT code, with a search for lower electronic states, 3 runs (161 to 163 atoms): 256 to 497 s each on 16 vCPUs (Intel Xeon).", "RPBE single point in our DFT code, with a search for lower electronic states, 3 runs (161 to 163 atoms): 325 to 575 s each on 16 vCPUs (Intel Xeon).", "HSE06-D3(BJ) single point in our DFT code, with a search for lower electronic states, 3 runs (161 to 163 atoms): 41 to 48 s each on one H100.", "r²SCAN+rVV10 force constants by finite differences in our DFT code, 2 runs (161 to 163 atoms): 2,917 to 3,390 s each on 16 vCPUs (Intel Xeon).", "r²SCAN+rVV10 force constants by finite differences in our DFT code (2 atoms): 39 s on 8 vCPUs (Intel Xeon).", "ωB97M-V single point in our DFT code, with a search for lower electronic states (161 atoms): 134 s on one H100."]}